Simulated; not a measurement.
{"material": "amorphous Ti₀.₉Sr₀.₁O₁.₉ on GaN", "family": "amorphous insulators on GaN and silicon carbide", "design": {"channel": "GaN", "host": "Ti", "guest": "Sr", "share": 0.1, "nitrogen": 0}, "what": "one periodic stack of amorphous Ti₀.₉Sr₀.₁O₁.₉ and GaN(0001), with two interfaces", "formula": "Ga120Sr4Ti34H18N120O81", "method": "Quenched from the melt with the learned potential PET-MAD, and partly relaxed in r²SCAN with the channel's inner planes held. The barriers use this stack's line-up, HSE06 edges for the channel, and dielectric-dependent PBE0 edges for the vibrating glass. The channel is two mirrored halves, whose backs are capped with hydrogen and face each other across a gap.", "check_against_measurements": {"summary": "Barriers for holes were compared with 18 photoemission values from three groups, mostly of simple oxides on GaN. A change of insulator within one group's values was 0.63 eV off, against 1.03 eV for predicting no change, but among the metal oxides alone it was hardly better than predicting no change. Barriers for electrons failed the same check (1.6 eV off, no better than no change), and oxynitrides, the interface's own dipole and the other properties are unchecked.", "properties": {"barrier for holes": {"bar": "missed, with an error in a change of 0.63 eV, where 0.5 was allowed and predicting no change gives 1.03", "least_change_taken_as_resolved": "0.65 eV"}}, "failed": {"barrier for electrons": "an error in a change of 1.63 eV, against a bar of 0.50 and 1.60 for predicting no change"}}, "known_limit": "Against 12 measured cases on GaN and SiC, ten of this method's conduction edges were within about 0.8 eV, as often high as low. MgO's was about 3 eV too low, and that of an oxide of Al and Ti 1.5 eV too high. So a change in the barrier for electrons between insulators was no better than predicting none.", "caveats": ["By our own rule, a cell is partly crystallised if its cations' strongest Bragg peak is over half a perfect crystal's. Glassy ones have 0.15 to 0.4 of it, and some lie between.", "The hybrid's gaps of these glasses can miss those of real films by about 2 eV either way. Silica's is 9.9 eV against a measured 8.9 (Afanas'ev and Stesmans, 2000), and MgO's barriers on GaN are 2.3 eV for holes and 0.1 for electrons, against a measured 1.2 and 2.8 (Supardan and colleagues, 2019)."], "against_photoemission": "This very pair wasn't compared. In the check's TiO₂ on GaN, the insulator's conduction edge over the channel's valence edge is 0.53 eV above one group's measured value, and the barrier for holes is 0.34 eV above one group's measured value. This design may miss by another amount.", "quench_ps": 13.8, "partly_crystallised": false, "strongest_bragg_peak_of_the_cations": 0.221, "barriers_ev": {"electrons": 0.629, "holes": 0.842}, "r2scan_gap_at_one_k_point_ev": 2.376, "largest_force_left_ev_angstrom": 0.088, "structure_from_learned_potential": {"lattice_angstrom": [[9.567, 5.524, 0.0], [-9.567, 5.524, 0.0], [0.0, 0.0, 46.427]], "sites_fractional": [["Ga", 0.0001, 0.4982, 0.6068], ["Ga", 0.1687, 0.8374, 0.6051], ["Ga", 0.0004, 0.0043, 0.6068], ["Ga", 0.1693, 0.3377, 0.605], ["Ga", 0.3308, 0.6679, 0.6034], ["Ga", 0.336, 0.1732, 0.6017], ["Ga", 0.5016, 0.5035, 0.6045], ["Ga", 0.6677, 0.8356, 0.603], ["Ga", 0.5047, 0.0043, 0.5987], ["Ga", 0.6712, 0.3374, 0.6053], ["Ga", 0.8352, 0.6744, 0.6053], ["Ga", 0.8331, 0.1673, 0.603], ["N", 0.1618, 0.6677, 0.591], ["N", 0.3338, 0.0024, 0.5892], ["N", 0.1658, 0.1694, 0.591], ["N", 0.3344, 0.5022, 0.5904], ["N", 0.4993, 0.8319, 0.5896], ["N", 0.5063, 0.3392, 0.5905], ["N", 0.6678, 0.6693, 0.5903], ["N", 0.8354, 0.0019, 0.5901], ["N", 0.6712, 0.1739, 0.5886], ["N", 0.8379, 0.5076, 0.5922], ["N", 0.0037, 0.8402, 0.5916], ["N", 0.0013, 0.3345, 0.5907], ["Ga", 0.1651, 0.6665, 0.5489], ["Ga", 0.3321, 0.9996, 0.5476], ["Ga", 0.1654, 0.1667, 0.5487], ["Ga", 0.3334, 0.4997, 0.5485], ["Ga", 0.4998, 0.8319, 0.5476], ["Ga", 0.5019, 0.3346, 0.5484], ["Ga", 0.667, 0.6666, 0.5484], ["Ga", 0.8343, 0.0004, 0.5483], ["Ga", 0.6683, 0.169, 0.5474], ["Ga", 0.8346, 0.5015, 0.5494], ["Ga", 0.0006, 0.8347, 0.5492], ["Ga", 0.0006, 0.3341, 0.5487], ["N", 0.0, 0.5, 0.5346], ["N", 0.1667, 0.8333, 0.5346], ["N", 0.0, 0.0, 0.5346], ["N", 0.1667, 0.3333, 0.5346], ["N", 0.3333, 0.6667, 0.5346], ["N", 0.3333, 0.1667, 0.5346], ["N", 0.5, 0.5, 0.5346], ["N", 0.6667, 0.8333, 0.5346], ["N", 0.5, 0.0, 0.5346], ["N", 0.6667, 0.3333, 0.5346], ["N", 0.8333, 0.6667, 0.5346], ["N", 0.8333, 0.1667, 0.5346], ["Ga", 0.0, 0.5, 0.4925], ["Ga", 0.1667, 0.8333, 0.4925], ["Ga", 0.0, 0.0, 0.4925], ["Ga", 0.1667, 0.3333, 0.4925], ["Ga", 0.3333, 0.6667, 0.4925], ["Ga", 0.3333, 0.1667, 0.4925], ["Ga", 0.5, 0.5, 0.4925], ["Ga", 0.6667, 0.8333, 0.4925], ["Ga", 0.5, 0.0, 0.4925], ["Ga", 0.6667, 0.3333, 0.4925], ["Ga", 0.8333, 0.6667, 0.4925], ["Ga", 0.8333, 0.1667, 0.4925], ["N", 0.1667, 0.6667, 0.4787], ["N", 0.3333, 1.0, 0.4787], ["N", 0.1667, 0.1667, 0.4787], ["N", 0.3333, 0.5, 0.4787], ["N", 0.5, 0.8333, 0.4787], ["N", 0.5, 0.3333, 0.4787], ["N", 0.6667, 0.6667, 0.4787], ["N", 0.8333, 1.0, 0.4787], ["N", 0.6667, 0.1667, 0.4787], ["N", 0.8333, 0.5, 0.4787], ["N", 0.0, 0.8333, 0.4787], ["N", 1.0, 0.3333, 0.4787], ["Ga", 0.1667, 0.6667, 0.4365], ["Ga", 0.3333, 1.0, 0.4365], ["Ga", 0.1667, 0.1667, 0.4365], ["Ga", 0.3333, 0.5, 0.4365], ["Ga", 0.5, 0.8333, 0.4365], ["Ga", 0.5, 0.3333, 0.4365], ["Ga", 0.6667, 0.6667, 0.4365], ["Ga", 0.8333, 1.0, 0.4365], ["Ga", 0.6667, 0.1667, 0.4365], ["Ga", 0.8333, 0.5, 0.4365], ["Ga", 0.0, 0.8333, 0.4365], ["Ga", 1.0, 0.3333, 0.4365], ["N", 0.0, 0.5, 0.4227], ["N", 0.1667, 0.8333, 0.4227], ["N", 0.0, 0.0, 0.4227], ["N", 0.1667, 0.3333, 0.4227], ["N", 0.3333, 0.6667, 0.4227], ["N", 0.3333, 0.1667, 0.4227], ["N", 0.5, 0.5, 0.4227], ["N", 0.6667, 0.8333, 0.4227], ["N", 0.5, 0.0, 0.4227], ["N", 0.6667, 0.3333, 0.4227], ["N", 0.8333, 0.6667, 0.4227], ["N", 0.8333, 0.1667, 0.4227], ["Ga", 0.0, 0.5, 0.3806], ["Ga", 0.1667, 0.8333, 0.3806], ["Ga", 0.0, 0.0, 0.3806], ["Ga", 0.1667, 0.3333, 0.3806], ["Ga", 0.3333, 0.6667, 0.3806], ["Ga", 0.3333, 0.1667, 0.3806], ["Ga", 0.5, 0.5, 0.3806], ["Ga", 0.6667, 0.8333, 0.3806], ["Ga", 0.5, 0.0, 0.3806], ["Ga", 0.6667, 0.3333, 0.3806], ["Ga", 0.8333, 0.6667, 0.3806], ["Ga", 0.8333, 0.1667, 0.3806], ["N", 0.1667, 0.6667, 0.3668], ["N", 0.3333, 1.0, 0.3668], ["N", 0.1667, 0.1667, 0.3668], ["N", 0.3333, 0.5, 0.3668], ["N", 0.5, 0.8333, 0.3668], ["N", 0.5, 0.3333, 0.3668], ["N", 0.6667, 0.6667, 0.3668], ["N", 0.8333, 1.0, 0.3668], ["N", 0.6667, 0.1667, 0.3668], ["N", 0.8333, 0.5, 0.3668], ["N", 0.0, 0.8333, 0.3668], ["N", 1.0, 0.3333, 0.3668], ["H", 0.3333, 1.0, 0.3448], ["H", 0.1667, 0.1667, 0.3448], ["H", 0.3333, 0.5, 0.3448], ["H", 0.5, 0.8333, 0.3448], ["H", 0.6667, 0.6667, 0.3448], ["H", 0.6667, 0.1667, 0.3448], ["H", 0.8333, 0.5, 0.3448], ["H", 0.0, 0.8333, 0.3448], ["H", 1.0, 0.3333, 0.3448], ["Ga", 0.9965, 0.4991, 0.0021], ["Ga", 0.1631, 0.8293, 0.999], ["Ga", 0.0034, 0.0041, 0.9975], ["Ga", 0.1651, 0.3333, 0.0014], ["Ga", 0.3289, 0.6652, 0.0006], ["Ga", 0.3337, 0.1675, 0.0004], ["Ga", 0.4945, 0.5011, 0.9979], ["Ga", 0.6629, 0.8325, 0.999], ["Ga", 0.496, 0.9976, 0.001], ["Ga", 0.6659, 0.3337, 0.0], ["Ga", 0.8316, 0.6648, 1.0], ["Ga", 0.8311, 0.1653, 0.0013], ["N", 0.1638, 0.665, 0.0147], ["N", 0.3289, 0.9981, 0.0135], ["N", 0.1667, 0.1669, 0.014], ["N", 0.3302, 0.5004, 0.0144], ["N", 0.4974, 0.8312, 0.0142], ["N", 0.4995, 0.3364, 0.0129], ["N", 0.6635, 0.6662, 0.0124], ["N", 0.8329, 0.997, 0.0127], ["N", 0.6632, 0.1652, 0.0139], ["N", 0.8305, 0.4988, 0.015], ["N", 0.9982, 0.8351, 0.0125], ["N", 0.9981, 0.3326, 0.0149], ["Ga", 0.1668, 0.6668, 0.0562], ["Ga", 0.3323, 0.9994, 0.0557], ["Ga", 0.1663, 0.1662, 0.0558], ["Ga", 0.3334, 0.5003, 0.056], ["Ga", 0.5, 0.8328, 0.0559], ["Ga", 0.5002, 0.3344, 0.0553], ["Ga", 0.6659, 0.6664, 0.055], ["Ga", 0.8337, 0.999, 0.0553], ["Ga", 0.6664, 0.1668, 0.056], ["Ga", 0.8329, 0.4998, 0.0564], ["Ga", 0.0, 0.834, 0.055], ["Ga", 0.0002, 0.3335, 0.0564], ["N", 0.0, 0.5, 0.0697], ["N", 0.1667, 0.8333, 0.0697], ["N", 0.0, 0.0, 0.0697], ["N", 0.1667, 0.3333, 0.0697], ["N", 0.3333, 0.6667, 0.0697], ["N", 0.3333, 0.1667, 0.0697], ["N", 0.5, 0.5, 0.0697], ["N", 0.6667, 0.8333, 0.0697], ["N", 0.5, 0.0, 0.0697], ["N", 0.6667, 0.3333, 0.0697], ["N", 0.8333, 0.6667, 0.0697], ["N", 0.8333, 0.1667, 0.0697], ["Ga", 0.0, 0.5, 0.1119], ["Ga", 0.1667, 0.8333, 0.1119], ["Ga", 0.0, 0.0, 0.1119], ["Ga", 0.1667, 0.3333, 0.1119], ["Ga", 0.3333, 0.6667, 0.1119], ["Ga", 0.3333, 0.1667, 0.1119], ["Ga", 0.5, 0.5, 0.1119], ["Ga", 0.6667, 0.8333, 0.1119], ["Ga", 0.5, 0.0, 0.1119], ["Ga", 0.6667, 0.3333, 0.1119], ["Ga", 0.8333, 0.6667, 0.1119], ["Ga", 0.8333, 0.1667, 0.1119], ["N", 0.1667, 0.6667, 0.1257], ["N", 0.3333, 1.0, 0.1257], ["N", 0.1667, 0.1667, 0.1257], ["N", 0.3333, 0.5, 0.1257], ["N", 0.5, 0.8333, 0.1257], ["N", 0.5, 0.3333, 0.1257], ["N", 0.6667, 0.6667, 0.1257], ["N", 0.8333, 1.0, 0.1257], ["N", 0.6667, 0.1667, 0.1257], ["N", 0.8333, 0.5, 0.1257], ["N", 0.0, 0.8333, 0.1257], ["N", 1.0, 0.3333, 0.1257], ["Ga", 0.1667, 0.6667, 0.1678], ["Ga", 0.3333, 1.0, 0.1678], ["Ga", 0.1667, 0.1667, 0.1678], ["Ga", 0.3333, 0.5, 0.1678], ["Ga", 0.5, 0.8333, 0.1678], ["Ga", 0.5, 0.3333, 0.1678], ["Ga", 0.6667, 0.6667, 0.1678], ["Ga", 0.8333, 1.0, 0.1678], ["Ga", 0.6667, 0.1667, 0.1678], ["Ga", 0.8333, 0.5, 0.1678], ["Ga", 0.0, 0.8333, 0.1678], ["Ga", 1.0, 0.3333, 0.1678], ["N", 0.0, 0.5, 0.1816], ["N", 0.1667, 0.8333, 0.1816], ["N", 0.0, 0.0, 0.1816], ["N", 0.1667, 0.3333, 0.1816], ["N", 0.3333, 0.6667, 0.1816], ["N", 0.3333, 0.1667, 0.1816], ["N", 0.5, 0.5, 0.1816], ["N", 0.6667, 0.8333, 0.1816], ["N", 0.5, 0.0, 0.1816], ["N", 0.6667, 0.3333, 0.1816], ["N", 0.8333, 0.6667, 0.1816], ["N", 0.8333, 0.1667, 0.1816], ["Ga", 0.0, 0.5, 0.2238], ["Ga", 0.1667, 0.8333, 0.2238], ["Ga", 0.0, 0.0, 0.2238], ["Ga", 0.1667, 0.3333, 0.2238], ["Ga", 0.3333, 0.6667, 0.2238], ["Ga", 0.3333, 0.1667, 0.2238], ["Ga", 0.5, 0.5, 0.2238], ["Ga", 0.6667, 0.8333, 0.2238], ["Ga", 0.5, 0.0, 0.2238], ["Ga", 0.6667, 0.3333, 0.2238], ["Ga", 0.8333, 0.6667, 0.2238], ["Ga", 0.8333, 0.1667, 0.2238], ["N", 0.1667, 0.6667, 0.2375], ["N", 0.3333, 1.0, 0.2375], ["N", 0.1667, 0.1667, 0.2375], ["N", 0.3333, 0.5, 0.2375], ["N", 0.5, 0.8333, 0.2375], ["N", 0.5, 0.3333, 0.2375], ["N", 0.6667, 0.6667, 0.2375], ["N", 0.8333, 1.0, 0.2375], ["N", 0.6667, 0.1667, 0.2375], ["N", 0.8333, 0.5, 0.2375], ["N", 0.0, 0.8333, 0.2375], ["N", 1.0, 0.3333, 0.2375], ["H", 0.3333, 1.0, 0.2595], ["H", 0.1667, 0.1667, 0.2595], ["H", 0.3333, 0.5, 0.2595], ["H", 0.5, 0.8333, 0.2595], ["H", 0.6667, 0.6667, 0.2595], ["H", 0.6667, 0.1667, 0.2595], ["H", 0.8333, 0.5, 0.2595], ["H", 0.0, 0.8333, 0.2595], ["H", 1.0, 0.3333, 0.2595], ["O", 0.1675, 0.3656, 0.8126], ["Ti", 0.5498, 0.8658, 0.7181], ["O", 0.3459, 0.1695, 0.641], ["Ti", 0.4875, 0.8353, 0.9426], ["O", 0.2005, 0.6528, 0.8024], ["O", 0.2253, 0.9053, 0.7984], ["O", 0.5285, 0.9266, 0.9081], ["O", 0.8514, 0.5302, 0.8562], ["O", 0.3295, 0.5233, 0.6881], ["O", 0.4521, 0.5099, 0.96], ["O", 0.2901, 0.6499, 0.6418], ["O", 0.146, 0.7839, 0.9608], ["O", 0.4751, 0.8657, 0.6836], ["O", 0.9838, 0.4879, 0.9615], ["Ti", 0.1402, 0.6532, 0.9363], ["O", 0.0338, 0.0337, 0.9576], ["O", 0.9906, 0.64, 0.9132], ["Ti", 0.6409, 0.9908, 0.6649], ["O", 0.8424, 0.7278, 0.6435], ["Sr", 0.9331, 0.0766, 0.7328], ["O", 0.7084, 0.4916, 0.9097], ["O", 0.8555, 0.3636, 0.7089], ["O", 0.3915, 0.5592, 0.7809], ["O", 0.5586, 0.8279, 0.8577], ["O", 0.8558, 0.3435, 0.9155], ["Ti", 0.6297, 0.0157, 0.7757], ["Ti", 0.3663, 0.1886, 0.7147], ["O", 0.6475, 0.7316, 0.8051], ["O", 0.9836, 0.2019, 0.9111], ["Ti", 0.1903, 0.5242, 0.6674], ["O", 0.6792, 0.8627, 0.6428], ["O", 0.7168, 0.3477, 0.6441], ["Ti", 0.0427, 0.7538, 0.7742], ["O", 0.8219, 0.631, 0.9613], ["O", 0.1324, 0.8302, 0.8596], ["O", 0.5812, 0.1886, 0.8427], ["Ti", 0.8263, 0.3082, 0.665], ["O", 0.6821, 0.4207, 0.8024], ["O", 0.9481, 0.5757, 0.7618], ["Ti", 0.2428, 0.8095, 0.8329], ["O", 0.9617, 0.829, 0.7517], ["O", 0.6652, 0.1523, 0.6858], ["O", 0.4856, 0.9807, 0.9614], ["O", 0.3908, 0.2834, 0.8076], ["O", 0.7245, 0.9512, 0.6965], ["O", 0.9968, 0.451, 0.6464], ["Ti", 0.1133, 0.8475, 0.8977], ["Ti", 0.6093, 0.0351, 0.8466], ["Sr", 0.8351, 0.9494, 0.9227], ["O", 0.2954, 0.0729, 0.7473], ["O", 0.9205, 0.8766, 0.6996], ["Sr", 0.128, 0.8367, 0.6988], ["O", 0.4546, 0.3652, 0.6983], ["O", 0.5193, 0.117, 0.7844], ["O", 0.672, 0.6792, 0.6923], ["O", 0.9345, 0.8196, 0.8969], ["O", 0.1521, 0.4931, 0.9232], ["O", 0.9865, 0.2242, 0.6888], ["Ti", 0.0972, 0.1854, 0.67], ["O", 0.2143, 0.7848, 0.7494], ["Ti", 0.3651, 0.0294, 0.6541], ["O", 0.8032, 0.1541, 0.6426], ["Ti", 0.8224, 0.6245, 0.8847], ["Ti", 0.2004, 0.1544, 0.937], ["O", 0.9006, 0.6237, 0.7109], ["Ti", 0.3473, 0.9633, 0.7676], ["O", 0.2009, 0.8731, 0.6449], ["O", 0.3244, 0.6778, 0.96], ["O", 0.2929, 0.3244, 0.9165], ["O", 0.7702, 0.1695, 0.7548], ["O", 0.1853, 0.1531, 0.7012], ["O", 0.1759, 0.3427, 0.6452], ["Ti", 0.3492, 0.4236, 0.8091], ["Ti", 0.3192, 0.4817, 0.934], ["O", 0.4189, 0.6568, 0.9087], ["Ti", 0.6752, 0.2053, 0.7248], ["Ti", 0.9921, 0.3223, 0.942], ["Ti", 0.5792, 0.7032, 0.7679], ["O", 0.429, 0.5274, 0.8406], ["O", 0.7528, 0.1126, 0.872], ["Ti", 0.5923, 0.6947, 0.8421], ["O", 0.1202, 0.5995, 0.6956], ["O", 0.1589, 0.3331, 0.9612], ["Ti", 0.538, 0.2516, 0.81], ["O", 0.5593, 0.2628, 0.7312], ["O", 0.7077, 0.6715, 0.8651], ["O", 0.9879, 0.0211, 0.6471], ["O", 0.2083, 0.0321, 0.9106], ["O", 0.6906, 0.0379, 0.813], ["O", 0.8579, 0.1805, 0.9624], ["O", 0.9592, 0.7107, 0.8096], ["Ti", 0.3916, 0.7642, 0.8832], ["O", 0.6658, 0.6292, 0.7498], ["O", 0.0428, 0.3884, 0.863], ["Ti", 0.8141, 0.4918, 0.9407], ["Ti", 0.9955, 0.5204, 0.726], ["Ti", 0.8047, 0.8289, 0.6673], ["Ti", 0.905, 0.2702, 0.8858], ["Ti", 0.1191, 0.4843, 0.8302], ["O", 0.3619, 0.0491, 0.6924], ["Ti", 0.8176, 0.7121, 0.7237], ["O", 0.138, 0.5087, 0.7481], ["O", 0.9526, 0.4333, 0.8139], ["O", 0.4415, 0.7026, 0.7375], ["Ti", 0.8575, 0.5248, 0.8172], ["O", 0.4432, 0.8573, 0.7811], ["O", 0.4038, 0.9257, 0.8504], ["Sr", 0.5188, 0.1564, 0.9255], ["O", 0.6848, 0.8953, 0.7552], ["O", 0.5101, 0.5145, 0.6434], ["O", 0.2482, 0.6583, 0.8546], ["O", 0.6773, 0.3374, 0.9602], ["Ti", 0.2787, 0.6521, 0.7658], ["O", 0.5265, 0.0032, 0.7352], ["O", 0.3374, 0.171, 0.9603], ["Ti", 0.4913, 0.5224, 0.681], ["O", 0.5127, 0.0167, 0.6383], ["O", 0.6433, 0.8434, 0.9586], ["O", 0.2578, 0.7881, 0.9079]]}, "structure_after_r2scan": {"lattice_angstrom": [[9.567, 5.524, 0.0], [-9.567, 5.524, 0.0], [0.0, 0.0, 46.427]], "sites_fractional": [["Ga", 0.001, 0.4959, 0.607], ["Ga", 0.1686, 0.8347, 0.6052], ["Ga", 0.0013, 0.0024, 0.6067], ["Ga", 0.1698, 0.3354, 0.6047], ["Ga", 0.3318, 0.6657, 0.6037], ["Ga", 0.3358, 0.172, 0.6021], ["Ga", 0.5027, 0.5018, 0.6046], ["Ga", 0.6693, 0.8339, 0.6032], ["Ga", 0.5064, 0.0025, 0.5995], ["Ga", 0.6717, 0.3356, 0.6053], ["Ga", 0.836, 0.6719, 0.6052], ["Ga", 0.8344, 0.1658, 0.6032], ["N", 0.1632, 0.6657, 0.5913], ["N", 0.3353, 0.0012, 0.5898], ["N", 0.166, 0.1676, 0.5908], ["N", 0.3356, 0.5005, 0.5904], ["N", 0.5005, 0.8304, 0.59], ["N", 0.5064, 0.3369, 0.5906], ["N", 0.669, 0.668, 0.5904], ["N", 0.8365, 0.0006, 0.5902], ["N", 0.672, 0.172, 0.589], ["N", 0.8387, 0.5052, 0.5922], ["N", 0.0043, 0.8384, 0.5915], ["N", 0.0022, 0.3332, 0.5907], ["Ga", 0.1652, 0.6662, 0.549], ["Ga", 0.3325, 0.9997, 0.548], ["Ga", 0.1654, 0.1665, 0.5487], ["Ga", 0.3336, 0.4997, 0.5486], ["Ga", 0.4999, 0.8318, 0.5479], ["Ga", 0.5018, 0.3344, 0.5486], ["Ga", 0.6671, 0.6666, 0.5485], ["Ga", 0.8345, 0.0004, 0.5485], ["Ga", 0.6683, 0.1687, 0.5476], ["Ga", 0.8348, 0.5012, 0.5495], ["Ga", 0.0007, 0.8345, 0.5492], ["Ga", 0.0006, 0.3338, 0.5488], ["N", 0.0, 0.5, 0.5346], ["N", 0.1667, 0.8333, 0.5346], ["N", 0.0, 0.0, 0.5346], ["N", 0.1667, 0.3333, 0.5346], ["N", 0.3333, 0.6667, 0.5346], ["N", 0.3333, 0.1667, 0.5346], ["N", 0.5, 0.5, 0.5346], ["N", 0.6667, 0.8333, 0.5346], ["N", 0.5, 0.0, 0.5346], ["N", 0.6667, 0.3333, 0.5346], ["N", 0.8333, 0.6667, 0.5346], ["N", 0.8333, 0.1667, 0.5346], ["Ga", 0.0, 0.5, 0.4925], ["Ga", 0.1667, 0.8333, 0.4925], ["Ga", 0.0, 0.0, 0.4925], ["Ga", 0.1667, 0.3333, 0.4925], ["Ga", 0.3333, 0.6667, 0.4925], ["Ga", 0.3333, 0.1667, 0.4925], ["Ga", 0.5, 0.5, 0.4925], ["Ga", 0.6667, 0.8333, 0.4925], ["Ga", 0.5, 0.0, 0.4925], ["Ga", 0.6667, 0.3333, 0.4925], ["Ga", 0.8333, 0.6667, 0.4925], ["Ga", 0.8333, 0.1667, 0.4925], ["N", 0.1667, 0.6667, 0.4787], ["N", 0.3333, 1.0, 0.4787], ["N", 0.1667, 0.1667, 0.4787], ["N", 0.3333, 0.5, 0.4787], ["N", 0.5, 0.8333, 0.4787], ["N", 0.5, 0.3333, 0.4787], ["N", 0.6667, 0.6667, 0.4787], ["N", 0.8333, 1.0, 0.4787], ["N", 0.6667, 0.1667, 0.4787], ["N", 0.8333, 0.5, 0.4787], ["N", 0.0, 0.8333, 0.4787], ["N", 1.0, 0.3333, 0.4787], ["Ga", 0.1667, 0.6667, 0.4365], ["Ga", 0.3333, 1.0, 0.4365], ["Ga", 0.1667, 0.1667, 0.4365], ["Ga", 0.3333, 0.5, 0.4365], ["Ga", 0.5, 0.8333, 0.4365], ["Ga", 0.5, 0.3333, 0.4365], ["Ga", 0.6667, 0.6667, 0.4365], ["Ga", 0.8333, 1.0, 0.4365], ["Ga", 0.6667, 0.1667, 0.4365], ["Ga", 0.8333, 0.5, 0.4365], ["Ga", 0.0, 0.8333, 0.4365], ["Ga", 1.0, 0.3333, 0.4365], ["N", 0.0, 0.5, 0.4227], ["N", 0.1667, 0.8333, 0.4227], ["N", 0.0, 0.0, 0.4227], ["N", 0.1667, 0.3333, 0.4227], ["N", 0.3333, 0.6667, 0.4227], ["N", 0.3333, 0.1667, 0.4227], ["N", 0.5, 0.5, 0.4227], ["N", 0.6667, 0.8333, 0.4227], ["N", 0.5, 0.0, 0.4227], ["N", 0.6667, 0.3333, 0.4227], ["N", 0.8333, 0.6667, 0.4227], ["N", 0.8333, 0.1667, 0.4227], ["Ga", 0.0, 0.5, 0.3806], ["Ga", 0.1667, 0.8333, 0.3806], ["Ga", 0.0, 0.0, 0.3806], ["Ga", 0.1667, 0.3333, 0.3806], ["Ga", 0.3333, 0.6667, 0.3806], ["Ga", 0.3333, 0.1667, 0.3806], ["Ga", 0.5, 0.5, 0.3806], ["Ga", 0.6667, 0.8333, 0.3806], ["Ga", 0.5, 0.0, 0.3806], ["Ga", 0.6667, 0.3333, 0.3806], ["Ga", 0.8333, 0.6667, 0.3806], ["Ga", 0.8333, 0.1667, 0.3806], ["N", 0.1667, 0.6667, 0.3668], ["N", 0.3333, 1.0, 0.3668], ["N", 0.1667, 0.1667, 0.3668], ["N", 0.3333, 0.5, 0.3668], ["N", 0.5, 0.8333, 0.3668], ["N", 0.5, 0.3333, 0.3668], ["N", 0.6667, 0.6667, 0.3668], ["N", 0.8333, 1.0, 0.3668], ["N", 0.6667, 0.1667, 0.3668], ["N", 0.8333, 0.5, 0.3668], ["N", 0.0, 0.8333, 0.3668], ["N", 1.0, 0.3333, 0.3668], ["H", 0.3333, 1.0, 0.3448], ["H", 0.1667, 0.1667, 0.3448], ["H", 0.3333, 0.5, 0.3448], ["H", 0.5, 0.8333, 0.3448], ["H", 0.6667, 0.6667, 0.3448], ["H", 0.6667, 0.1667, 0.3448], ["H", 0.8333, 0.5, 0.3448], ["H", 0.0, 0.8333, 0.3448], ["H", 1.0, 0.3333, 0.3448], ["Ga", 0.9962, 0.4978, 0.0022], ["Ga", 0.1627, 0.8281, 0.9988], ["Ga", 0.0026, 0.0024, 0.9975], ["Ga", 0.1656, 0.3319, 0.0014], ["Ga", 0.3293, 0.6651, 0.0009], ["Ga", 0.3326, 0.1666, 0.0008], ["Ga", 0.4946, 0.5002, 0.9982], ["Ga", 0.6632, 0.8324, 0.999], ["Ga", 0.4963, 0.9975, 0.001], ["Ga", 0.6655, 0.3322, 0.9998], ["Ga", 0.8312, 0.6634, 0.9999], ["Ga", 0.8315, 0.1647, 0.0015], ["N", 0.1636, 0.6642, 0.0147], ["N", 0.3287, 0.997, 0.0134], ["N", 0.1657, 0.1653, 0.0141], ["N", 0.3303, 0.4997, 0.0144], ["N", 0.498, 0.8314, 0.0142], ["N", 0.4996, 0.3354, 0.013], ["N", 0.6638, 0.6658, 0.0124], ["N", 0.8329, 0.9963, 0.0128], ["N", 0.6636, 0.1647, 0.0139], ["N", 0.8302, 0.4975, 0.0148], ["N", 0.998, 0.8335, 0.0124], ["N", 0.9991, 0.3323, 0.0149], ["Ga", 0.1666, 0.6667, 0.0562], ["Ga", 0.3323, 0.9992, 0.0557], ["Ga", 0.1661, 0.166, 0.0559], ["Ga", 0.3332, 0.5001, 0.056], ["Ga", 0.5001, 0.833, 0.056], ["Ga", 0.5003, 0.3343, 0.0554], ["Ga", 0.666, 0.6665, 0.055], ["Ga", 0.8337, 0.9989, 0.0553], ["Ga", 0.6663, 0.1667, 0.0559], ["Ga", 0.8327, 0.4997, 0.0563], ["Ga", 0.9999, 0.8338, 0.055], ["Ga", 0.0004, 0.3336, 0.0564], ["N", 0.0, 0.5, 0.0697], ["N", 0.1667, 0.8333, 0.0697], ["N", 0.0, 0.0, 0.0697], ["N", 0.1667, 0.3333, 0.0697], ["N", 0.3333, 0.6667, 0.0697], ["N", 0.3333, 0.1667, 0.0697], ["N", 0.5, 0.5, 0.0697], ["N", 0.6667, 0.8333, 0.0697], ["N", 0.5, 0.0, 0.0697], ["N", 0.6667, 0.3333, 0.0697], ["N", 0.8333, 0.6667, 0.0697], ["N", 0.8333, 0.1667, 0.0697], ["Ga", 0.0, 0.5, 0.1119], ["Ga", 0.1667, 0.8333, 0.1119], ["Ga", 0.0, 0.0, 0.1119], ["Ga", 0.1667, 0.3333, 0.1119], ["Ga", 0.3333, 0.6667, 0.1119], ["Ga", 0.3333, 0.1667, 0.1119], ["Ga", 0.5, 0.5, 0.1119], ["Ga", 0.6667, 0.8333, 0.1119], ["Ga", 0.5, 0.0, 0.1119], ["Ga", 0.6667, 0.3333, 0.1119], ["Ga", 0.8333, 0.6667, 0.1119], ["Ga", 0.8333, 0.1667, 0.1119], ["N", 0.1667, 0.6667, 0.1257], ["N", 0.3333, 1.0, 0.1257], ["N", 0.1667, 0.1667, 0.1257], ["N", 0.3333, 0.5, 0.1257], ["N", 0.5, 0.8333, 0.1257], ["N", 0.5, 0.3333, 0.1257], ["N", 0.6667, 0.6667, 0.1257], ["N", 0.8333, 1.0, 0.1257], ["N", 0.6667, 0.1667, 0.1257], ["N", 0.8333, 0.5, 0.1257], ["N", 0.0, 0.8333, 0.1257], ["N", 1.0, 0.3333, 0.1257], ["Ga", 0.1667, 0.6667, 0.1678], ["Ga", 0.3333, 1.0, 0.1678], ["Ga", 0.1667, 0.1667, 0.1678], ["Ga", 0.3333, 0.5, 0.1678], ["Ga", 0.5, 0.8333, 0.1678], ["Ga", 0.5, 0.3333, 0.1678], ["Ga", 0.6667, 0.6667, 0.1678], ["Ga", 0.8333, 1.0, 0.1678], ["Ga", 0.6667, 0.1667, 0.1678], ["Ga", 0.8333, 0.5, 0.1678], ["Ga", 0.0, 0.8333, 0.1678], ["Ga", 1.0, 0.3333, 0.1678], ["N", 0.0, 0.5, 0.1816], ["N", 0.1667, 0.8333, 0.1816], ["N", 0.0, 0.0, 0.1816], ["N", 0.1667, 0.3333, 0.1816], ["N", 0.3333, 0.6667, 0.1816], ["N", 0.3333, 0.1667, 0.1816], ["N", 0.5, 0.5, 0.1816], ["N", 0.6667, 0.8333, 0.1816], ["N", 0.5, 0.0, 0.1816], ["N", 0.6667, 0.3333, 0.1816], ["N", 0.8333, 0.6667, 0.1816], ["N", 0.8333, 0.1667, 0.1816], ["Ga", 0.0, 0.5, 0.2238], ["Ga", 0.1667, 0.8333, 0.2238], ["Ga", 0.0, 0.0, 0.2238], ["Ga", 0.1667, 0.3333, 0.2238], ["Ga", 0.3333, 0.6667, 0.2238], ["Ga", 0.3333, 0.1667, 0.2238], ["Ga", 0.5, 0.5, 0.2238], ["Ga", 0.6667, 0.8333, 0.2238], ["Ga", 0.5, 0.0, 0.2238], ["Ga", 0.6667, 0.3333, 0.2238], ["Ga", 0.8333, 0.6667, 0.2238], ["Ga", 0.8333, 0.1667, 0.2238], ["N", 0.1667, 0.6667, 0.2375], ["N", 0.3333, 1.0, 0.2375], ["N", 0.1667, 0.1667, 0.2375], ["N", 0.3333, 0.5, 0.2375], ["N", 0.5, 0.8333, 0.2375], ["N", 0.5, 0.3333, 0.2375], ["N", 0.6667, 0.6667, 0.2375], ["N", 0.8333, 1.0, 0.2375], ["N", 0.6667, 0.1667, 0.2375], ["N", 0.8333, 0.5, 0.2375], ["N", 0.0, 0.8333, 0.2375], ["N", 1.0, 0.3333, 0.2375], ["H", 0.3333, 1.0, 0.2595], ["H", 0.1667, 0.1667, 0.2595], ["H", 0.3333, 0.5, 0.2595], ["H", 0.5, 0.8333, 0.2595], ["H", 0.6667, 0.6667, 0.2595], ["H", 0.6667, 0.1667, 0.2595], ["H", 0.8333, 0.5, 0.2595], ["H", 0.0, 0.8333, 0.2595], ["H", 1.0, 0.3333, 0.2595], ["O", 0.1869, 0.3607, 0.8162], ["Ti", 0.5614, 0.8534, 0.7187], ["O", 0.3352, 0.1638, 0.6416], ["Ti", 0.4869, 0.8354, 0.9429], ["O", 0.2148, 0.6423, 0.8032], ["O", 0.2362, 0.8955, 0.7983], ["O", 0.527, 0.9227, 0.9077], ["O", 0.8586, 0.5213, 0.8564], ["O", 0.3338, 0.5094, 0.688], ["O", 0.455, 0.5058, 0.9601], ["O", 0.2926, 0.6416, 0.6422], ["O", 0.147, 0.7834, 0.9606], ["O", 0.4842, 0.8522, 0.6843], ["O", 0.9834, 0.4848, 0.9616], ["Ti", 0.1424, 0.6498, 0.9369], ["O", 0.0302, 0.0275, 0.9576], ["O", 0.9921, 0.6322, 0.9132], ["Ti", 0.6447, 0.9834, 0.6656], ["O", 0.8432, 0.7184, 0.6437], ["Sr", 0.9445, 0.0609, 0.732], ["O", 0.715, 0.4872, 0.909], ["O", 0.8648, 0.3517, 0.709], ["O", 0.4045, 0.547, 0.782], ["O", 0.5609, 0.8159, 0.8587], ["O", 0.863, 0.3362, 0.9147], ["Ti", 0.6417, 0.0052, 0.7762], ["Ti", 0.3759, 0.1775, 0.7145], ["O", 0.6615, 0.726, 0.8058], ["O", 0.9903, 0.1941, 0.9121], ["Ti", 0.1949, 0.5112, 0.6672], ["O", 0.6851, 0.8585, 0.6431], ["O", 0.7116, 0.3409, 0.6444], ["Ti", 0.0536, 0.7403, 0.7741], ["O", 0.8223, 0.6281, 0.9611], ["O", 0.1389, 0.8291, 0.8606], ["O", 0.5937, 0.1791, 0.8438], ["Ti", 0.8251, 0.3049, 0.6644], ["O", 0.6921, 0.4091, 0.8027], ["O", 0.9577, 0.5617, 0.7626], ["Ti", 0.2428, 0.7995, 0.8334], ["O", 0.9715, 0.815, 0.7517], ["O", 0.6707, 0.1447, 0.6862], ["O", 0.4864, 0.9819, 0.9613], ["O", 0.4014, 0.2702, 0.8096], ["O", 0.7353, 0.9454, 0.6966], ["O", 0.9957, 0.4463, 0.6466], ["Ti", 0.1213, 0.8484, 0.8987], ["Ti", 0.6161, 0.0221, 0.8473], ["Sr", 0.8302, 0.9387, 0.9211], ["O", 0.3066, 0.0582, 0.7467], ["O", 0.9279, 0.8634, 0.6997], ["Sr", 0.1387, 0.8231, 0.6991], ["O", 0.465, 0.3551, 0.6978], ["O", 0.5289, 0.1048, 0.785], ["O", 0.6774, 0.6715, 0.6928], ["O", 0.9435, 0.8179, 0.8987], ["O", 0.1547, 0.4893, 0.9246], ["O", 0.0031, 0.2124, 0.6897], ["Ti", 0.1114, 0.1775, 0.6695], ["O", 0.2227, 0.7701, 0.75], ["Ti", 0.3635, 0.0258, 0.6533], ["O", 0.8067, 0.152, 0.6428], ["Ti", 0.8365, 0.6204, 0.885], ["Ti", 0.196, 0.1518, 0.9374], ["O", 0.9099, 0.6106, 0.7111], ["Ti", 0.3587, 0.9509, 0.7679], ["O", 0.2013, 0.8662, 0.645], ["O", 0.3262, 0.6779, 0.9606], ["O", 0.2953, 0.3206, 0.9163], ["O", 0.7791, 0.1587, 0.7556], ["O", 0.1969, 0.1402, 0.701], ["O", 0.1767, 0.3376, 0.6448], ["Ti", 0.3662, 0.4154, 0.8111], ["Ti", 0.322, 0.4761, 0.9342], ["O", 0.4207, 0.6512, 0.9093], ["Ti", 0.6855, 0.1954, 0.7253], ["Ti", 0.9929, 0.3181, 0.942], ["Ti", 0.5911, 0.6921, 0.7686], ["O", 0.4494, 0.5197, 0.8424], ["O", 0.7624, 0.0935, 0.8727], ["Ti", 0.6067, 0.6911, 0.8428], ["O", 0.1282, 0.5861, 0.6961], ["O", 0.1612, 0.3257, 0.9611], ["Ti", 0.5493, 0.2397, 0.811], ["O", 0.5688, 0.2522, 0.7315], ["O", 0.7274, 0.6792, 0.8661], ["O", 0.9928, 0.0143, 0.6471], ["O", 0.2176, 0.0325, 0.9116], ["O", 0.6964, 0.0211, 0.814], ["O", 0.8586, 0.1802, 0.9628], ["O", 0.981, 0.6986, 0.8107], ["Ti", 0.3956, 0.7579, 0.8836], ["O", 0.678, 0.6183, 0.7505], ["O", 0.0527, 0.3773, 0.8644], ["Ti", 0.8156, 0.4882, 0.941], ["Ti", 0.0057, 0.5069, 0.7266], ["Ti", 0.81, 0.8219, 0.6675], ["Ti", 0.9104, 0.257, 0.8859], ["Ti", 0.1305, 0.4763, 0.8318], ["O", 0.3718, 0.039, 0.6916], ["Ti", 0.8262, 0.699, 0.7235], ["O", 0.1483, 0.4959, 0.7489], ["O", 0.9636, 0.4205, 0.8149], ["O", 0.4535, 0.6894, 0.7381], ["Ti", 0.8688, 0.5124, 0.8175], ["O", 0.4537, 0.8454, 0.7807], ["O", 0.4079, 0.915, 0.8493], ["Sr", 0.5044, 0.1529, 0.9256], ["O", 0.6958, 0.8842, 0.7555], ["O", 0.5143, 0.5072, 0.6435], ["O", 0.2477, 0.6496, 0.856], ["O", 0.6766, 0.3331, 0.9599], ["Ti", 0.2906, 0.6388, 0.7666], ["O", 0.5389, 0.9923, 0.7354], ["O", 0.333, 0.1705, 0.9609], ["Ti", 0.4976, 0.5127, 0.6811], ["O", 0.5126, 0.0098, 0.6392], ["O", 0.6423, 0.8421, 0.9586], ["O", 0.2599, 0.7825, 0.9086]]}, "definitions": "The barrier for holes is the channel's valence edge less the insulator's, and that for electrons is the insulator's conduction edge less the channel's. By our own rule, the glass's valence edge passes over one filled level for every 20 anions, which in oxides usually puts it 0.2 to 0.7 eV under the highest, and with nitrogen can put it further. Its conduction edge passes over up to as many empty levels that are spread over fewer than ten atoms.", "run_times": ["r²SCAN and HSE06 on the channel's crystal (4 atoms): 11 s on 16 vCPUs (Intel Xeon).", "melt, quench and vibrations of the glass with PET-MAD, 6 runs (104 atoms): 816 to 1,072 s each on 4 vCPUs (Intel Xeon).", "r²SCAN relaxation of the glass in the DFT code, 6 runs (104 atoms): 314 to 592 s each on 16 vCPUs (AMD EPYC, Intel Xeon).", "levels of the glass in the DFT code, once with HSE06 and twice with dielectric-dependent PBE0, 6 runs (104 atoms): 288 to 495 s each on 16 vCPUs (AMD EPYC).", "melt and quench of the insulator on the channel with PET-MAD, 10 runs (287 atoms): 1,360 to 2,589 s each on 16 vCPUs (AMD EPYC).", "r²SCAN relaxation of the stack in the DFT code, 10 runs (377 atoms): 445 to 1,117 s each on 16 vCPUs (AMD EPYC, Intel Xeon)."]}